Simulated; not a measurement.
{"formula": "Tl2HfSnS5", "space_group": "Cmc2_1", "property": "orbital make-up of the electronic states", "method": {"name": "r²SCAN+rVV10, with Löwdin's projections of the states", "program": "our DFT code", "known_error": "In our tests on 61 crystals, our DFT code and VASP agreed within 0.05 eV on a centre and 1 point on a share nine times in ten, but another choice of orbitals often changes a share by 10 to 60% of itself, and typically moves a centre by 0.1 eV, or by 0.3 for an early metal's d and 0.7 for a metal's p."}, "notes": ["Our DFT code projects the states on free atoms' orbitals, made orthogonal by Löwdin's method, and our own script averages over energy, so counts and shares are approximate.", "A shell's centre is the mean energy of the middle 80% of its filled states, over all its element's atoms, and its marks are the means around their 10% and 90% points. Its count includes its share of the bonds, so a formally empty shell has one too.", "Energies are from the valence-band top, and states are counted down to −17 eV. A shell may have gaps between its marks, so its centre is a mean and needn't be a level. Weight in a distant band can pull a mark far out, and the centre too.", "The shares of the highest filled and the lowest empty state are means over any states that are degenerate with them. Those within 0.3 eV can differ, since a flatter band nearby can outweigh that state.", "The rest of the states lies in shells that aren't named, such as most elements' outer s, or in no orbital, as between the atoms. Most metals' empty p shells aren't projected on, so their neighbours' counts and shares take in part of that weight.", "These states are calculated without spin–orbit coupling, which would split Hf 5d, Sn 5p and Tl 6p.", "The remaining notes are on the crystal's structure and ground state.", "Without spin–orbit coupling, a narrow gap in r²SCAN+rVV10 of a compound of Sb, Te, Hg or Tl can be too wide as well as too narrow."], "structure": {"cell": {"a": 3.766, "b": 17.974, "c": 13.831}, "sites": [["Tl", "4a", 0, 0.1252, 0], ["Tl", "4a", 0, 0.1403, 0.3512], ["Hf", "4a", 0, 0.2154, 0.6442], ["Sn", "4a", 0, 0.447, 0.2497], ["S", "4a", 0, 0.0482, 0.6356], ["S", "4a", 0, 0.2974, 0.0273], ["S", "4a", 0, 0.3122, 0.2766], ["S", "4a", 0, 0.3444, 0.6663], ["S", "4a", 0, 0.4902, 0.8947]], "relaxed_in": "r²SCAN+rVV10", "starting_structure": "a calculated one from the Alexandria database"}, "values": {"filled_shells": {"Tl 6s": {"electrons_per_atom": 1.9, "centre_eV": -4.09, "lower_mark_eV": -6.0, "upper_mark_eV": -0.9}, "Tl 6p": {"electrons_per_atom": 1.0, "centre_eV": null, "lower_mark_eV": null, "upper_mark_eV": -1.4}, "Hf 5d": {"electrons_per_atom": 2.6, "centre_eV": null, "lower_mark_eV": null, "upper_mark_eV": -1.3}, "Sn 5s": {"electrons_per_atom": 1.2, "centre_eV": -9.1, "lower_mark_eV": -14.5, "upper_mark_eV": -6.1}, "Sn 5p": {"electrons_per_atom": 2.0, "centre_eV": null, "lower_mark_eV": null, "upper_mark_eV": -2.9}, "S 3p": {"electrons_per_atom": 4.6, "centre_eV": -2.85, "lower_mark_eV": -5.4, "upper_mark_eV": -1.1}}, "shares_within_0.3_eV_of_the_valence_band_top_percent": {"S 3p": 54, "Tl 6s": 28, "Hf 5d": 9, "Tl 6p": 4, "Sn 5p": 2, "the rest": 3}, "shares_within_0.3_eV_of_the_conduction_band_bottom_percent": {"S 3p": 41, "Sn 5s": 32, "Sn 5p": 8, "Tl 6p": 5, "Hf 5d": 2, "Tl 6s": 1, "the rest": 11}, "shares_of_the_highest_filled_state_percent": {"S 3p": 51, "Tl 6s": 29, "Hf 5d": 12, "Sn 5p": 3, "Tl 6p": 2, "the rest": 3}, "shares_of_the_lowest_empty_state_percent": {"S 3p": 38, "Sn 5s": 30, "Tl 6p": 11, "Sn 5p": 5, "Hf 5d": 2, "the rest": 13}}, "ground_state": {"method": "r²SCAN+rVV10", "program": "our DFT code", "energy_above_hull_meV_per_atom": 59, "magnetic_order": "none"}, "notes_on_the_results": {"notes": ["Part of Tl 6p lies far down, among the s bands, which pull its lower mark down to −12.8 eV, and can pull its centre too, which comes out at −4.80 eV, so neither is given as a value.", "Part of Hf 5d lies far down, among the s bands, which pull its lower mark down to −11.4 eV, and can pull its centre too, which comes out at −3.84 eV, so neither is given as a value.", "Part of Sn 5p lies far down, among the s bands, which pull its lower mark down to −13.5 eV, and can pull its centre too, which comes out at −6.57 eV, so neither is given as a value."]}, "run_times": {"this_property": ["Our DFT code, r²SCAN+rVV10 single point with density of states (18 atoms, 192 k-points, 900-point k-mesh for the density of states): 5.0 min on 16 vCPUs (Intel Xeon)."]}}